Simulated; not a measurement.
{"formula": "CaSn(BO3)2", "space_group": "R-3", "property": "relaxed structure and formation energy", "method": {"name": "r²SCAN", "program": "dft", "known_error": "On oxides and halides in our tests, it missed measured formation enthalpies by 0.07 eV per atom and volumes by 1% on average. Its competing phases and elements may have used any of our builds. Put on one zero, their energies agreed within 0.13 meV per atom in nine of ten, but about one magnetic run in fifty ended in another state."}, "notes": ["A learned potential took the relaxation's first steps, and DFT finished it. No distortion of lower symmetry was looked for, except any that an order of spins or orbitals brings, so the crystal may be unstable against one.", "The values with spin–orbit coupling rest on a further run, with no atom moved. All the others leave it out.", "The hull is built from a list of measured and predicted phases of these elements, in the same method. Most of those were relaxed by a learned potential and then loosely by DFT, which in a few left the potential's cell as it was.", "Our list of phases has no other structure of this formula, so none was compared.", "The gap in r²SCAN is typically 20 to 30% too narrow, by our tests."], "structure": {"cell": {"a": 4.868, "c": 16.104}, "sites": [["Ca", "3a", 0, 0, 0], ["Sn", "3b", 0, 0, 0.5], ["B", "6c", 0, 0, 0.2396], ["O", "18f", 0.0292, 0.7331, 0.2419]], "relaxed_in": "r²SCAN", "before_relaxation": {"source": "a measured one from the Crystallography Open Database", "space_group": "R-3", "cell": {"a": 4.858, "c": 16.08}, "sites": [["Ca", "3a", 0, 0, 0], ["Sn", "3b", 0, 0, 0.5], ["B", "6c", 0, 0, 0.2395], ["O", "18f", 0.0313, 0.7337, 0.2417]]}}, "values": {"formation_energy_eV_per_atom": -2.631, "energy_above_hull_meV_per_atom": 0, "cohesive_energy_eV_per_atom": 6.11, "band_gap_eV": 4.73, "gap_is_direct": false, "least_direct_gap_eV": 5.09, "density_g_per_cm3": 4.17, "volume_Å3_per_atom": 11.01, "magnetic_order": "none", "formation_energy_with_spin_orbit_eV_per_atom": -2.629, "band_gap_with_spin_orbit_eV": 4.73, "least_direct_gap_with_spin_orbit_eV": 5.09, "dimensions_of_bonding": 3, "is_polar": false, "nearest_neighbours_Å": {"B–O": 1.38, "Sn–O": 2.06, "Ca–O": 2.37}, "neighbours": {"Ca": "6 O at 2.37 Å [CaO₆ octahedron, angles 86 to 94°]", "Sn": "6 O at 2.06 Å [SnO₆ octahedron]", "B": "3 O at 1.38 Å", "O": "1 B at 1.38 Å, 1 Sn at 2.06 Å (B–O–Sn 124°) and 1 Ca at 2.37 Å"}, "shortest_distances_of_other_pairs_Å": {"Ca–Sn": 3.89}, "lowest_mixture_of_other_formulas": [{"formula": "CaB2O4", "space_group": "Pccn", "share_of_atoms": 0.7, "formation_energy_eV_per_atom": -2.935, "structure_is_from": "the Materials Project"}, {"formula": "SnO2", "space_group": "P4_2/mnm", "share_of_atoms": 0.3, "formation_energy_eV_per_atom": -1.869, "structure_is_from": "the Materials Project"}], "energy_above_that_mixture_meV_per_atom": -16}, "measured": ["Measured at an unlisted temperature: a = 4.858 Å and c = 16.080 Å (Neues Jahrbuch für Mineralogie, Monatshefte, page 111, 1986; COD 9009324). The relaxed volume is 0.6% larger. In the measured cell, the relaxed fractional coordinates put every atom within 0.01 Å of its measured place.", "The measured refractive index is 1.66, for visible light polarised along c (quoted by Fleischer et al., U.S. Geological Survey Bulletin 1627, 1984).", "The measured refractive index is 1.778, for visible light polarised in the basal plane (quoted by Fleischer et al., U.S. Geological Survey Bulletin 1627, 1984).", "Measured: density 4.2 g/cm³ (nordenskioldine, dolomite type, measured specific gravity).", "Measured: density 4.2 g/cm³ (nordenskiöldine).", "Measured: volume 10.96 Å³/atom (diffraction)."], "notes_on_the_results": {"notes": ["Through its 6 O, Ca shares corners with 6 Sn and 6 B. Through its 6 O, Sn shares corners with 6 Ca and 6 B. Through its 3 O, B shares corners with 3 Ca and 3 Sn.", "The formation energy is relative to fcc Ca, grey Sn, α-rhombohedral B and O₂ molecules.", "The relaxed crystal is itself among the listed phases, one from the Materials Project, and the Materials Project or the COD lists a sample in its space group.", "No moments survive from a start with parallel spins.", "The band gap is indirect, from the zone-boundary point k = (0.5, 0, 0.5) to Γ. The least direct gap lies at Γ. Here k is in the reciprocal axes of the conventional cell."]}, "run_times": {"relaxation_and_ground_state": ["r²SCAN single point, 3 runs (10 atoms): from 2 s (4×4×4 k-mesh) to 12 s (432 k-points) on 4 vCPUs (AMD EPYC), summing to 19 s.", "r²SCAN relaxation (10 atoms, 98 k-points, 4 steps): 6 s on 4 vCPUs (AMD EPYC).", "r²SCAN single point with band energies, 3 runs (10 atoms, 98 k-points): from 4 s (bands at 31 k-points) to 8 s (bands at 19 k-points) on 4 vCPUs (AMD EPYC), summing to 18 s.", "r²SCAN+SOC single point with band energies (10 atoms, 4×4×4 k-mesh, bands at 9 k-points): 6 s on 4 vCPUs (AMD EPYC).", "Together these used 3.3 vCPU-minutes."]}}